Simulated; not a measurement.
{"formula": "Pd8GaSb2", "space_group": "Immm", "property": "Mössbauer parameters", "of": {"nucleus": "121Sb"}, "method": {"name": "r²SCAN", "program": "dft", "known_error": "In our tests its isomer shifts missed 16 measured ones by 0.5 mm/s on average, and its quadrupole couplings missed 83 measured ones of various elements, three of them Sb's, by 10% in the median."}, "notes": ["The parameters are for atoms at rest. Velocities are for the γ ray of 37.13 keV. The coupling is eQVzz, for the ground level's tabulated quadrupole moment Q of −543 mb (Stone, IAEA, INDC(NDS)-0833, 2021).", "The isomer shift is against InSb, from the density at the nucleus by a straight line that is fitted to the measured shifts of 16 sites. In our tests that line put InSb itself at +0.47 mm/s, and not at zero. How well it ranks similar crystals hasn't been tested.", "Spin–orbit coupling is left out, which can move the gradients at and beside Sb. In our tests it moved some heavy elements' by next to nothing, and Bi's in Bi₂Se₃ by over half."], "caution": "Some of these results are doubtful; see the notes after them.", "structure": {"cell": {"a": 4.093, "b": 7.483, "c": 11.774}, "sites": [["Pd", "4g", 0, 0.3034, 0], ["Pd", "4i", 0, 0, 0.133], ["Pd", "8l", 0, 0.2341, 0.3385], ["Ga", "2b", 0, 0.5, 0.5], ["Sb", "4j", 0.5, 0, 0.3145]], "relaxed_in": "r²SCAN", "starting_structure": "a calculated one from the Alexandria database"}, "values": {"sites": {"Sb": {"isomer_shift_mm_per_s": 1.84, "quadrupole_coupling_mm_per_s": 1.48, "Vzz_1e21_V_per_m2": -3.38, "asymmetry": 0.59, "Vzz_axis": "along b"}}}, "ground_state": {"method": "r²SCAN", "program": "dft", "energy_above_hull_meV_per_atom": 34, "magnetic_order": "none"}, "notes_on_the_results": {"notes": ["At Sb, a coarser mesh of k-points changes the quadrupole coupling by 0.13 mm/s.", "By Löwdin's projections, Sb's valence shell holds 1.53 s and 3.30 p electrons, of which the p orbital along the axis of Vzz holds 1.12 electrons, and the two across it 1.09 each on average. These counts move charge from anions to cations, so they compare only between sites with like neighbours, and to about 0.03 electron. In our tests an imbalance of under 0.2 electron followed the gradient poorly. In a few test crystals an s electron was worth about −19 mm/s of shift, and a p electron +1."]}, "run_times": {"this_property": ["r²SCAN single point with electric field gradients (11 atoms, 1,080 k-points): 24 s on 16 vCPUs (Intel Xeon).", "r²SCAN single point with electric field gradients (11 atoms, 540 k-points): 29 s on 4 vCPUs (Intel Xeon).", "r²SCAN single point (11 atoms, 540 k-points): 58 s on 4 vCPUs (Intel Xeon).", "Together these used 12 vCPU-minutes."]}}